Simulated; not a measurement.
{"formula": "NbV2Al2", "space_group": "C2/m", "property": "electric field gradients and quadrupole couplings", "method": {"name": "r²SCAN", "program": "dft", "known_error": "In our tests on 74 crystals, none a known magnet or with a U, 83 quadrupole couplings lay typically 10% from the measured ones, but small ones can be far off, and in four salts with nearly degenerate d orbitals Fe's Mössbauer splittings were mostly 1.6 to 3 times too large."}, "notes": ["The gradients are for atoms at rest. Vzz is the tensor's principal value of largest size. A coupling is the size of eQVzz/h, for the isotope's tabulated quadrupole moment Q (Stone, IAEA, INDC(NDS)-0833, 2021).", "The gradients are those of the magnetic state, whose order, uneven filling of the orbitals or slight distortion can give a site a gradient or an asymmetry that the structure's symmetry forbids. Where it makes a site's atoms differ, the largest is given. An NQR line leaves out the hyperfine field of that order, which would split it."], "caution": "Some of these results are doubtful; see the notes after them.", "structure": {"cell": {"a": 9.427, "b": 3.284, "c": 6.738, "beta": 133.1}, "sites": [["Nb", "2a", 0, 0, 0], ["V", "4i", 0.3917, 0, 0.6126], ["Al", "4i", 0.1826, 0, 0.7751]], "relaxed_in": "r²SCAN", "starting_structure": "a calculated one from the Alexandria database"}, "values": {"sites": {"Nb": {"Vzz_1e21_V_per_m2": 9.37, "asymmetry": 0.08, "isotope": "93Nb", "quadrupole_coupling_size_MHz": 72.5, "highest_NQR_line_MHz": 12.1}, "V": {"Vzz_1e21_V_per_m2": 1.0, "asymmetry": 0.54, "isotope": "51V", "quadrupole_coupling_size_MHz": 1.26, "highest_NQR_line_MHz": 0.262}, "Al": {"Vzz_1e21_V_per_m2": -2.6, "asymmetry": 0.05, "Vzz_axis": "at 40° to its shortest bond (to V)", "isotope": "27Al", "quadrupole_coupling_size_MHz": 9.23, "highest_NQR_line_MHz": 2.77}}}, "ground_state": {"method": "r²SCAN", "program": "dft", "energy_above_hull_meV_per_atom": 129, "magnetic_order": "antiferromagnetic", "kind_of_order_is_decided_in_this_method": false}, "notes_on_the_results": {"notes": ["By Löwdin's projections, Al's p orbital along the axis of Vzz holds 0.92 electrons, and the two across it 0.76 each on average. These counts move charge from anions to cations, so they compare only between sites with like neighbours, and to about 0.03 electron. In our tests an imbalance of under 0.2 electron followed the gradient poorly.", "At Nb and V, a coarser mesh of k-points may change the gradient by up to a quarter, or by 0.04 × 10²¹ V/m² where it is small.", "The remaining notes are on the crystal's structure and ground state.", "The magnetic order is undecided, since the lowest states are too close to rank with confidence. Only some starts reach its moments, and DFT often gives such a metal moments that the real one lacks, so this one's may not be real."]}, "run_times": {"this_property": ["r²SCAN single point with electric field gradients, 2 runs (5 atoms, spin-polarised): 56 s (2,430 k-points) and 2.3 min (5,184 k-points) on 16 vCPUs (AMD EPYC).", "r²SCAN single point (5 atoms, 1,176 k-points, spin-polarised): 41 s on 16 vCPUs (AMD EPYC).", "Together these used 63 vCPU-minutes."]}}